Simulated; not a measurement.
{"formula": "FeUBr6", "space_group": "C2/m", "property": "refractive index and optical absorption", "method": {"name": "r²SCAN+U+rVV10 by independent particles, moved to HSE06's gap, without excitons, local fields, phonons or spin–orbit coupling", "program": "dft", "known_error": "We have no test on magnets, and in our tests on 54 other crystals with direct gaps over 1.2 eV, it missed the refractive index measured below the gap by 3% on average."}, "notes": ["Spin–orbit coupling, which is left out, splits a partly filled f shell, and may change the gap and this spectrum markedly.", "The onsets share the error of HSE06's gap. We have no test on such magnets, and in our tests on four magnetic dioxides of actinides HSE06 missed the measured gap by 0.3 eV on average.", "The remaining notes are on the crystal's structure and ground state.", "A partly filled 5f shell has several states in r²SCAN, and a calculation can end in one that is up to 0.1 eV per atom above the lowest, with another gap and another ranking of the magnetic orders.", "The ground state's moments on uranium are the spins alone, without the orbital moments that spin–orbit coupling brings. The real moments on uranium, and their order, may be quite different, or they may vanish.", "r²SCAN puts the filled 5f levels of uranium too high and the empty ones too low, so the real gap may be much wider than r²SCAN's, as it was by 1.5 to 2 eV in our tests of three dioxides.", "With spin–orbit coupling a gap in r²SCAN+U+rVV10 is usually too narrow, so it needn't be nearer the real one than the gap without.", "r²SCAN+U+rVV10 can choose the wrong magnetic order, or give one to a crystal that really has none."], "caution": "Some of these results are doubtful; see the notes after them.", "structure": {"cell": {"a": 6.645, "b": 11.754, "c": 6.644, "beta": 108.94}, "sites": [["Fe", "2a", 0, 0, 0], ["U", "2d", 0, 0.5, 0.5], ["Br", "4i", 0.243, 0, 0.7593], ["Br", "8j", 0.2379, 0.1622, 0.2404]], "relaxed_in": "r²SCAN+U+rVV10 (U = 2.5 eV on Fe)", "starting_structure": "a calculated one from the Alexandria database"}, "values": {"refractive_index_at_long_wavelengths": 1.96, "electronic_permittivity": 3.85, "refractive_index_at_589_nm": 2.02, "refractive_index_at_589_nm_by_polarisation": {"along b": 1.95, "at 47° from c": 2.05, "at 28° from a": 2.06}, "birefringence_at_long_wavelengths": 0.088, "birefringence_at_589_nm": 0.111, "abbe_number": 22, "onset_of_direct_absorption_at_1_per_μm_eV": 3.77, "onset_above_band_gap_eV": 0.89, "onset_of_direct_absorption_at_10_per_μm_eV": 4.06, "direct_absorption_at_589_nm_per_μm": 0, "efficiency_of_an_ideal_solar_cell_0.5_μm_thick_by_direct_absorption_percent": 1.4}, "ground_state": {"method": "r²SCAN+U+rVV10", "program": "dft", "energy_above_hull_meV_per_atom": 51, "magnetic_order": "antiferromagnetic", "kind_of_order_is_decided_in_this_method": false}, "notes_on_the_results": {"notes": ["Every transition is moved up by 1.88 eV, which makes the least direct gap 2.92 eV, as in HSE06. The band gap in HSE06 is 2.88 eV, and without phonons nothing is absorbed between the two.", "The transition across r²SCAN+U+rVV10's least direct gap is forbidden or nearly so: its Kane energy 2|p|²/m is under 0.01 eV. No transition at that point up to 3.0 eV higher has a mean Kane energy of 1 eV.", "Direct absorption that is under 1 per μm, but can still matter in a thick piece, begins at the least direct gap of 2.92 eV.", "Some polarisation reaches 1 per μm at 2.96 eV, but from 3.05 to 3.73 eV none does, and only at 4.07 eV do they all. The first polarisation lies at 54° from a and the last along b, 90° apart. In between, the strongest absorption falls back to 0.00 per μm, at 3.60 eV.", "Up to 10 eV, the mean ε₂, smoothed by 0.1 eV, has peaks of 2.0 at 4.2 eV, 2.8 at 5.7 eV and 4.7 at 7.6 eV.", "Sunlight (AM1.5G) offers 2.5 mA/cm² above the band gap of 2.88 eV, of which a film 500 nm thick on a mirror, with no reflection at its front, absorbs 0.6. With only the radiative loss of a perfect absorber with that gap, a film's efficiency would be 1.4%. That is as uncertain as the absorption near the edge.", "The shift exceeds the gap that it corrects, so the strength of the absorption near the edge is uncertain. Where that absorption is strong, the index is uncertain too, even at long wavelengths. In a magnet one shift for all transitions is crude, and those within an ion's own shell, which colour many such crystals, are missing. Local fields would lower the index and the absorption most for light polarised perpendicular to its layers. In our tests on four layered semiconductors, that index less the one within the layers was 0.2 to 0.6 too high, so a large birefringence may be half the real one, and a small one many times too small or of the wrong sign. With uranium, spin–orbit coupling could lower the edge by anything from almost nothing to about 1.2 eV, and no value from this spectrum is corrected for that. If p, d or f levels of uranium form a band edge, spin–orbit coupling mixes them, which can brighten a weak or forbidden transition, though not one that parity forbids, and can shrink the spread between polarisations. r²SCAN+U+rVV10 misplaces the f levels of uranium, so the transitions from or to them are unreliable.", "A weaker band lies below the main absorption, and the onset at 1 per μm may be either's.", "The remaining notes are on the crystal's structure and ground state.", "The magnetic order is undecided, since the lowest states are too close to rank with confidence."]}, "run_times": {"this_property": ["HSE06 single point with band energies (16 atoms, 20 k-points, bands at 8 k-points, spin-polarised): 51 min on 16 vCPUs (Intel Xeon).", "HSE06 single point with band energies (16 atoms, 20 k-points, bands at 8 k-points, spin-polarised): 36 min on 32 vCPUs (Intel Xeon).", "PBEsol+U single point, 2 runs (16 atoms, 6 k-points, spin-polarised): 10 to 90 s each on 4 vCPUs (Intel Xeon).", "PBEsol+U search for the lowest filling of the orbitals (16 atoms, 6 k-points, spin-polarised, light settings): 3.0 min on 4 vCPUs (Intel Xeon).", "r²SCAN+U+rVV10 single point with independent-particle optics, 2 runs (16 atoms, 96 k-points, spin-polarised): 77 s (1 k-point for the optics, 60 empty bands) and 9.3 min (120 empty bands, k·p interpolation between the k-points) on 16 vCPUs.", "Together these used 36 vCPU-hours."]}}